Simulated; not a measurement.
{"formula": "CaCeAg2Cl8", "space_group": "P2/m", "property": "band gap", "method": {"name": "HSE06, without phonons or spin–orbit coupling, but for the values that name the coupling", "program": "dft", "known_error": "In our three tests on gaps that end in an empty f level, HSE06 without spin–orbit coupling lay 0 to 1.1 eV above the measured optical gap."}, "notes": ["Coordinates of k are in the reciprocal axes of the conventional cell."], "structure": {"cell": {"a": 6.105, "b": 8.142, "c": 6.38, "beta": 92.47}, "sites": [["Ag", "2i", 0, 0.2413, 0], ["Ca", "1g", 0.5, 0, 0.5], ["Ce", "1h", 0.5, 0.5, 0.5], ["Cl", "2m", 0.2403, 0, 0.158], ["Cl", "2n", 0.2371, 0.5, 0.162], ["Cl", "4o", 0.2623, 0.2598, 0.6561]], "relaxed_in": "r²SCAN+rVV10", "starting_structure": "a calculated one from the Alexandria database"}, "values": {"band_gap_eV": 1.32, "gap_type": "direct", "valence_top_at": "zone-boundary point k = (0, 0, 0.5)", "conduction_bottom_at": "zone-boundary point k = (0, 0, 0.5)", "least_direct_gap_eV": 1.32, "band_gap_with_spin_orbit_eV": 1.24}, "ground_state": {"method": "r²SCAN+rVV10", "program": "dft", "energy_above_hull_meV_per_atom": 40, "band_gap_eV": 0.36, "magnetic_order": "none"}, "notes_on_the_results": {"notes": ["The gap with spin–orbit coupling is HSE06's, less the 0.08 eV that the coupling takes from the gap in r²SCAN on this structure."]}, "run_times": {"this_property": ["HSE06 single point with band energies (12 atoms, 60 k-points, bands at 8 k-points): 3.2 min on 16 vCPUs (AMD EPYC).", "r²SCAN single point, 2 runs (12 atoms): 15 s (36 k-points) and 25 s (120 k-points) on 4 vCPUs (AMD EPYC).", "r²SCAN single point with band energies, 2 runs (12 atoms, 72 k-points): 5 s (bands at 46 k-points) and 7 s (bands at 148 k-points) on 16 vCPUs (AMD EPYC).", "r²SCAN+SOC single point with band energies (12 atoms, 60 k-points, with a search for the band edges over many further k-points): 25 s on 16 vCPUs (Intel Xeon).", "Together these used 64 vCPU-minutes.", "Of these, the runs added for a study of the band edges with spin–orbit coupling (methods run: r²SCAN, r²SCAN+SOC) used 13 vCPU-minutes.", "A calculation may also rest on runs that weren't added for it."]}}